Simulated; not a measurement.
{"formula": "CsRb(NH2)2", "space_group": "Pm", "property": "electric field gradients and quadrupole couplings", "method": {"name": "r²SCAN+rVV10", "program": "dft", "known_error": "In our tests on 74 crystals, 83 quadrupole couplings of various elements lay typically 10% from the measured ones, and within 25% four times in five, though small ones can be far off."}, "notes": ["The gradients are for atoms at rest. Vzz is the tensor's principal value of largest size. A coupling is the size of eQVzz/h, for the isotope's tabulated quadrupole moment Q (Stone, IAEA, INDC(NDS)-0833, 2021). A site's number counts its element's sites in the structure's order.", "Our tests had no ²H, and no ¹⁴N in a molecule. Where water or a CH₃, NH₃ or NH₄ group turns, a measured coupling is an average, and can be far smaller.", "The remaining notes are on the crystal's structure and ground state.", "The gap in r²SCAN+rVV10 is typically 20 to 30% too narrow, by our tests."], "caution": "Some of these results are doubtful; see the notes after them.", "values": {"sites": {"Cs": {"Vzz_1e21_V_per_m2": -2.96, "asymmetry": 0.94, "isotope": "133Cs", "quadrupole_coupling_size_MHz": 0.246, "highest_NQR_line_MHz": 0.048}, "Rb": {"Vzz_1e21_V_per_m2": 0.53, "asymmetry": 0.71, "isotope": "87Rb", "quadrupole_coupling_size_MHz": 1.72, "highest_NQR_line_MHz": 0.928}, "N1": {"Vzz_1e21_V_per_m2": -7.25, "asymmetry": 0.87, "Vzz_axis": "at 89° to the line to its nearest atom, an H", "isotope": "14N", "quadrupole_coupling_size_MHz": 3.58, "highest_NQR_line_MHz": 3.46}, "N2": {"Vzz_1e21_V_per_m2": -7.76, "asymmetry": 0.72, "Vzz_axis": "at 88° to the line to its nearest atom, an H", "isotope": "14N", "quadrupole_coupling_size_MHz": 3.84, "highest_NQR_line_MHz": 3.57}, "H1": {"Vzz_1e21_V_per_m2": 3.78, "asymmetry": 0.12, "isotope": "2H", "quadrupole_coupling_size_MHz": 0.261, "highest_NQR_line_MHz": 0.204}, "H2": {"Vzz_1e21_V_per_m2": 3.79, "asymmetry": 0.12, "isotope": "2H", "quadrupole_coupling_size_MHz": 0.262, "highest_NQR_line_MHz": 0.204}}}, "structure": {"cell": {"a": 4.933, "b": 4.006, "c": 6.516, "beta": 98.68}, "sites": [["Cs", "1a", 0, 0, 0], ["Rb", "1b", 0.4114, 0.5, 0.6041], ["N", "1a", 0.9131, 0, 0.5315], ["N", "1b", 0.4763, 0.5, 0.0853], ["H", "2c", 0.5434, 0.3023, 0.1793], ["H", "2c", 0.8755, 0.1971, 0.4308]], "relaxed_in": "r²SCAN+rVV10", "starting_structure": "a calculated one from the Open Quantum Materials Database"}, "ground_state": {"method": "r²SCAN+rVV10", "program": "dft", "energy_above_hull_meV_per_atom": 7, "magnetic_order": "none"}, "notes_on_the_results": {"notes": ["By Löwdin's projections, N1's p orbital along the axis of Vzz holds 1.80 electrons, and the two across it 1.35 each on average; N2's p orbital along the axis of Vzz holds 1.72 electrons, and the two across it 1.34 each on average. These counts move charge from anions to cations, so they compare only between sites with like neighbours, and to about 0.03 electron. In our tests such counts followed large changes of a gradient, but not always those of about 10%.", "Where the asymmetry is near 1, Vzz's sign and axis say little."]}, "run_times": {"this_property": ["r²SCAN+rVV10 single point with electric field gradients (8 atoms, 320 k-points): 14 s on 4 vCPUs (Intel Xeon).", "r²SCAN+rVV10 single point (8 atoms, 320 k-points): 30 s on 4 vCPUs (Intel Xeon).", "Together these used 2.9 vCPU-minutes."]}}